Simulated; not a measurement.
{"formula": "LiCaAlN2", "space_group": "P2_1/c", "property": "effective masses", "method": {"name": "r²SCAN without spin–orbit coupling or phonons, as the bare bands' conductivity masses, averaged over each edge's carriers at 300 K", "program": "The DFT code and BoltzTraP2 26.3.1", "known_error": "In our tests against HSE06 with spin–orbit coupling, r²SCAN's mean masses were 8% off for the electrons of 12 semiconductors and 13% off for the holes of nine, which were mostly too light."}, "notes": ["A carrier's mass is the harmonic mean over directions.", "The distance to the next band is the least at one k-point, among the states within 0.1 eV of the edge.", "Coordinates of k are in the reciprocal axes of the conventional cell.", "The remaining notes are on the crystal's structure and ground state.", "The gap in r²SCAN is typically 20 to 30% too narrow, by our tests."], "values": {"electron_mass_mₑ": 0.73, "electron_masses_by_direction_mₑ": {"at 2° from the normal to the ab plane": 0.45, "along b": 0.67, "at 2° from a": 2.5}, "electron_density_of_states_mass_mₑ": 1.8, "effective_density_of_conduction_states_at_300_K_per_cm3": 5.9e+19, "conduction_bottom_at": "zone-boundary point k = (0, 0, 0.5)", "distance_to_the_next_conduction_band_eV": 0.0, "hole_mass_mₑ": 1.5, "hole_masses_by_direction_mₑ": {"along b": 1.1, "at 6° from [10−1]": 1.3, "at 6° from [101]": 2.9}, "hole_density_of_states_mass_mₑ": 3.3, "effective_density_of_valence_states_at_300_K_per_cm3": 1.5e+20, "valence_top_at": "Γ", "distance_to_the_next_valence_band_eV": 0.0}, "structure": {"cell": {"a": 5.751, "b": 6.845, "c": 5.783, "beta": 90.19}, "sites": [["Li", "4e", 0.132, 0.099, 0.0913], ["Ca", "4e", 0.4723, 0.1284, 0.759], ["Al", "4e", 0.1205, 0.6397, 0.0736], ["N", "4e", 0.2116, 0.1067, 0.4344], ["N", "4e", 0.2314, 0.647, 0.3928]], "relaxed_in": "r²SCAN", "starting_structure": "a calculated one from the Materials Project"}, "ground_state": {"method": "r²SCAN", "program": "dft", "energy_above_hull_meV_per_atom": 0, "magnetic_order": "none"}, "notes_on_the_results": {"notes": ["Two bands meet at the conduction bottom."]}, "run_times": {"this_property": ["r²SCAN single point with band energies, 5 runs (20 atoms, 36 k-points): from 7 s (bands at 320 k-points) to 13 s (bands at 286 k-points) on 16 vCPUs (AMD EPYC), summing to 55 s.", "r²SCAN single point with band energies, 2 runs (20 atoms, 36 k-points): 8 s (bands at 1 k-point) and 16 s (bands at 35 k-points) on 4 vCPUs (AMD EPYC).", "BoltzTraP2, band interpolation and Boltzmann transport (20 atoms, 8 bands, 628 irreducible k-points): 34 s on 4 vCPUs (AMD EPYC).", "Together these used 19 vCPU-minutes."]}}